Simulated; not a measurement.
{"formula": "MgMnZn4", "space_group": "F-43m", "property": "orbital make-up of the electronic states", "method": {"name": "r²SCAN, with Löwdin's projections of the states", "program": "our DFT code", "known_error": "In our tests on 61 crystals, our DFT code and VASP agreed within 0.05 eV on a centre and 1 point on a share nine times in ten, but another choice of orbitals often changes a share by 10 to 60% of itself, and typically moves a centre by 0.1 eV, or by 0.3 for an early metal's d and 0.7 for a metal's p."}, "notes": ["Our DFT code projects the states on free atoms' orbitals, made orthogonal by Löwdin's method, and our own script averages over energy, so counts and shares are approximate.", "A shell's centre is the mean energy of the middle 80% of its filled states, over all its element's atoms, and its marks are the means around their 10% and 90% points. Its count includes its share of the bonds, so a formally empty shell has one too.", "In our tests against measurement (in arXiv:1505.05245 and arXiv:2007.11150), r²SCAN put the d states of Zn and Cd 1.6 to 3.2 eV too high.", "Energies are from the Fermi level, and states are counted down to −12 eV, or −17 for Zn 3d. A shell may have gaps between its marks, so its centre is a mean and needn't be a level. Weight in a distant band can pull a mark far out, and the centre too.", "Densities of states are of both spins, and are converged to about 5%, except beside narrow peaks and in dips. Those at the Fermi level are averaged over about 0.1 eV, so beside a steep edge they take in its tail.", "The remaining notes are on the crystal's structure and ground state.", "r²SCAN can give a metal moments that are too large, or that the real one lacks, and can choose the wrong order."], "caution": "Some of these results are doubtful; see the notes after them.", "structure": {"cell": {"a": 7.136}, "sites": [["Mg", "4a", 0, 0, 0], ["Mn", "4c", 0.25, 0.25, 0.25], ["Zn", "16e", 0.6246, 0.6246, 0.6246]], "relaxed_in": "r²SCAN", "starting_structure": "a calculated one from the Alexandria database"}, "values": {"filled_shells": {"Mn 3d": {"electrons_per_atom": 5.7, "centre_eV": -3.42, "lower_mark_eV": -4.4, "upper_mark_eV": -1.4}, "Zn 3d": {"electrons_per_atom": 10.0, "centre_eV": -7.98, "lower_mark_eV": -8.6, "upper_mark_eV": -7.4}}, "states_at_the_fermi_level_per_eV_per_atom": 0.22, "mean_states_per_eV_per_atom_in_ranges_from_the_fermi_level": {"−1.5 to 0 eV": 0.31, "−0.3 to 0 eV": 0.25, "0 to 0.3 eV": 0.29, "0 to 1.5 eV": 0.42}, "shares_at_the_fermi_level_percent": {"Mn 3d": 36, "Zn 3d": 2, "the rest": 63}, "states_at_the_fermi_level_per_eV_per_atom_of_its_element": {"Mn 3d": 0.48, "Zn 3d": 0.005}}, "ground_state": {"method": "r²SCAN", "program": "our DFT code", "energy_above_hull_meV_per_atom": 14, "magnetic_order": "antiferromagnetic"}, "notes_on_the_results": {"notes": ["Within 1.5 eV of the Fermi level the density of states, per eV and atom and averaged over about 0.1 eV, is highest (0.64) at +1.00 eV. It stays above half of that from +0.18 to +1.23 eV. Within 1.5 eV of the Fermi level it is lowest (0.22) at the Fermi level.", "The rest of the states lies in shells that aren't named, such as most elements' outer s, or in no orbital, as between the atoms. At the Fermi level it is so large that the named shells are a poor description. Most metals' empty p shells aren't projected on, so their neighbours' counts and shares take in part of that weight.", "The remaining notes are on the crystal's structure and ground state.", "In its magnetic order, a distortion strains the crystal by up to 0.4% and shifts atoms by up to 0.03 Å, which is averaged out in the structure that is given."]}, "run_times": {"this_property": ["Our DFT code, r²SCAN single point with density of states (12 atoms, 8×8×8 k-mesh, 15×15×15 k-mesh for the density of states, spin-polarised): 1.7 min on 16 vCPUs (AMD EPYC)."]}}